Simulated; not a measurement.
{"formula": "RuAuZn2", "space_group": "P4/mmm", "property": "relaxed structure and formation energy", "method": {"name": "r²SCAN", "program": "dft", "known_error": "On alloys and other crystals with few anions or none in our tests, it missed measured formation enthalpies by 0.05 eV per atom and volumes by 1.5% on average. Its competing phases and elements may have used any of our builds. Put on one zero, their energies agreed within 0.13 meV per atom in nine of ten, but about one magnetic run in fifty ended in another state."}, "notes": ["A learned potential took the relaxation's first steps, and DFT finished it. No distortion of lower symmetry was looked for, except any that an order of spins or orbitals brings, so the crystal may be unstable against one.", "The values with spin–orbit coupling rest on a further run, with no atom moved and the spins started along c. All the others leave it out.", "The hull is built from a list of measured and predicted phases of these elements, in the same method. Most of those were relaxed by a learned potential and then loosely by DFT, which in a few left the potential's cell as it was.", "In our tests the cohesive energies of 22 transition metals missed by 0.4 eV per atom on average, and a compound carries its elements' errors in proportion.", "The states at the Fermi level are averaged over about 0.1 eV.", "The formation energy is relative to hcp Ru, fcc Au and hcp Zn."], "caution": "Some of these results are doubtful; see the notes after them.", "structure": {"cell": {"a": 3.125, "c": 5.898}, "sites": [["Ru", "1a", 0, 0, 0], ["Au", "1b", 0, 0, 0.5], ["Zn", "2h", 0.5, 0.5, 0.2291]], "relaxed_in": "r²SCAN", "before_relaxation": {"source": "a calculated one from the Alexandria database", "space_group": "P4/mmm", "cell": {"a": 3.168, "c": 5.962}, "sites": [["Ru", "1a", 0, 0, 0], ["Au", "1b", 0, 0, 0.5], ["Zn", "2h", 0.5, 0.5, 0.2279]]}}, "values": {"formation_energy_eV_per_atom": -0.108, "energy_above_hull_meV_per_atom": 67, "cohesive_energy_eV_per_atom": 3.27, "band_gap_eV": 0.0, "states_at_fermi_level_per_eV_per_atom": 0.56, "unenhanced_sommerfeld_coefficient_mJ_per_K2_per_mol_of_atoms": 1.33, "density_g_per_cm3": 12.36, "volume_Å3_per_atom": 14.4, "magnetic_order": "ferromagnetic", "kind_of_order_is_decided_in_this_method": false, "net_moment_μB_per_formula_unit": 0.26, "formation_energy_with_spin_orbit_eV_per_atom": -0.113, "band_gap_with_spin_orbit_eV": 0.0, "states_at_fermi_level_with_spin_orbit_per_eV_per_atom": 0.58, "dimensions_of_bonding": 3, "is_polar": false, "nearest_neighbours_Å": {"Ru–Zn": 2.59, "Au–Zn": 2.73}, "neighbours": {"Ru": "8 Zn at 2.59 Å, 2 Au at 2.95 Å and 4 Ru at 3.12 Å", "Au": "8 Zn at 2.73 Å, 2 Ru at 2.95 Å and 4 Au at 3.12 Å", "Zn": "4 Ru at 2.59 Å, 6 Zn (1 at 2.70, 4 at 3.12 and 1 at 3.20 Å) and 4 Au at 2.73 Å"}, "lowest_mixture_of_other_formulas": [{"formula": "AuZn", "space_group": "P2_13", "share_of_atoms": 0.5, "formation_energy_eV_per_atom": -0.232, "structure_is_by_analogy": true}, {"formula": "RuZn3", "space_group": "I4/mmm", "share_of_atoms": 0.333, "formation_energy_eV_per_atom": -0.175, "structure_is_from": "the Materials Project"}, {"formula": "Ru", "share_of_atoms": 0.167}], "energy_above_that_mixture_meV_per_atom": 67}, "notes_on_the_results": {"notes": ["Another structure of this formula, one from Alexandria in space group P4/mmm too but with its atoms arranged differently, lies 61 meV per atom below the crystal. That structure has a formation energy of −0.168 eV per atom and 14.3 Å³ per atom, and is listed with 4 atoms in its primitive cell. On its own mesh of k-points, that structure's gap is zero in r²SCAN.", "The AuZn in the mixture lies 10 meV per atom below a measured form, which is in space group Pm-3m (COD 1510322).", "The magnetic order is undecided, since the lowest states are too close to rank with confidence. DFT often gives a metal weak moments that the real one lacks, so this one's may not be real."]}, "run_times": {"relaxation_and_ground_state": ["The learned potential PET-MAD, first guess at the structure, which DFT may not use (4 atoms): 14 s on 4 vCPUs (Intel Xeon).", "r²SCAN single point, 12 runs: from 7 s (4 atoms, 150 k-points, spin-polarised) to 62 s (8 atoms, 256 k-points, spin-polarised, light settings) on 4 vCPUs (Intel Xeon), summing to 3.6 min.", "r²SCAN relaxation, 2 runs (4 atoms, 648 k-points, spin-polarised, 5 steps): 24 to 25 s each on 4 vCPUs (Intel Xeon).", "r²SCAN relaxation, 4 runs (4 atoms, 3,584 k-points): from 10 s (4 steps) to 28 s (spin-polarised, 2 steps) on 16 vCPUs (Intel Xeon), summing to 81 s.", "r²SCAN single point with band energies (4 atoms, 3,584 k-points, bands at 337 k-points, spin-polarised): 24 s on 16 vCPUs (Intel Xeon).", "r²SCAN single point with density of states (4 atoms, 2,744 k-points, spin-polarised): 19 s on 16 vCPUs (Intel Xeon).", "r²SCAN+SOC single point with density of states (4 atoms, 2,744 k-points): 41 s on 16 vCPUs (Intel Xeon).", "Together these used 63 vCPU-minutes."]}}